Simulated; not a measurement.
{"formula": "InTeCl", "space_group": "P2_1/c", "property": "electronic permittivity and Born charges", "method": {"name": "HSE06 perturbation theory, with the ions held, on the structure from r²SCAN+rVV10", "program": "dft", "known_error": "In our tests of HSE06 on 19 crystals without moments, the electronic permittivity was typically 2% from the measured one, and at worst 35% too low."}, "notes": ["Those differ slightly, which adds to the error of any difference between the runs, and can by itself fail a check.", "The indices and the reflectance, at normal incidence, hold well below the gap and above the vibrations, and the polarisability is by Clausius and Mossotti's relation. A single permittivity is a mean over directions, and the single index and the reflectance follow from the mean electronic permittivity. The principal indices are listed lowest first, and the birefringence is their spread.", "Tensors have x along a and y in the plane of a and b, and a Born tensor is that of the atom at its site's listed position, with a row for each direction of the field. An element's sites are numbered in the structure's order.", "The structure's stability wasn't tested in HSE06.", "The values leave out spin–orbit coupling.", "The remaining notes are on the crystal's structure and ground state.", "The gap in r²SCAN+rVV10 is typically 20 to 30% too narrow, by our tests.", "With spin–orbit coupling a gap in r²SCAN+rVV10 is usually too narrow, so it needn't be nearer the real one than the gap without."], "caution": "The crystal's structure or ground state is in some doubt; see the notes after the results.", "structure": {"cell": {"a": 7.413, "b": 14.213, "c": 7.059, "beta": 93.99}, "sites": [["In", "4e", 0.1777, 0.1889, 0.3678], ["In", "4e", 0.2066, 0.0246, 0.8727], ["Te", "4e", 0.1599, -0.0017, 0.2658], ["Te", "4e", 0.3988, 0.1725, 0.7264], ["Cl", "4e", 0.0662, 0.7341, 0.475], ["Cl", "4e", 0.3896, 0.6025, 0.2665]], "relaxed_in": "r²SCAN+rVV10", "starting_structure": "a calculated one from the Materials Project"}, "values": {"electronic_permittivity": 5.74, "refractive_index": 2.4, "principal_refractive_indices": [2.234, 2.46, 2.486], "birefringence": 0.252, "reflectance_below_the_gap": 0.169, "electronic_polarisability_Å3_per_formula_unit": 13.6, "electronic_permittivity_tensor": [[5.01, 0, -0.16], [0, 6.05, 0], [-0.16, 0, 6.16]], "born_charges_e": [{"site": "In1", "mean": 2.84, "tensor": [[1.71, 0.11, -0.07], [0.08, 3.1, -0.16], [0.49, 0.23, 3.69]]}, {"site": "In2", "mean": 2.71, "tensor": [[2.71, -0.41, -0.29], [0.73, 2.67, 0.21], [-0.42, -0.59, 2.74]]}, {"site": "Te1", "mean": -1.26, "tensor": [[-0.79, -0.4, -0.08], [-0.68, -1.06, -0.36], [-0.03, -0.25, -1.94]]}, {"site": "Te2", "mean": -1.25, "tensor": [[-0.35, 0.07, 0.07], [-0.16, -1.48, 0.14], [-0.13, 0, -1.93]]}, {"site": "Cl1", "mean": -1.37, "tensor": [[-1.22, 0.24, 0.08], [0.23, -1.45, -0.14], [-0.07, -0.15, -1.44]]}, {"site": "Cl2", "mean": -1.66, "tensor": [[-2.07, -0.89, 0.29], [-0.62, -1.79, 0.26], [0.17, 0.12, -1.13]]}]}, "ground_state": {"method": "r²SCAN+rVV10", "program": "dft", "energy_above_hull_meV_per_atom": 1, "magnetic_order": "none"}, "notes_on_the_results": {"notes": ["The field's first k-mesh was too coarse, so HSE06's response is from a finer one.", "Light that passes straight through the layers has indices of 2.460 and 2.485, which differ by 0.025.", "The remaining notes are on the crystal's structure and ground state.", "The ground state's band edges weren't searched for again with spin–orbit coupling, so its gap with that may be too wide."]}, "run_times": {"this_property": ["HSE06 single point (24 atoms, 8 k-points): 19 s on 16 vCPUs (AMD EPYC).", "HSE06 DFPT permittivity and Born charges with their ground state (24 atoms, 8 k-points): 18 min on 32 vCPUs (AMD EPYC).", "r²SCAN DFPT permittivity and Born charges with their ground state (24 atoms, 8 k-points): 3.9 min on 16 vCPUs (Intel Xeon).", "r²SCAN DFPT permittivity and Born charges with their ground state (24 atoms, 24 k-points, further k-points of its own for the field's response): 63 s on 16 vCPUs (AMD EPYC).", "HSE06 DFPT permittivity and Born charges with their ground state (24 atoms, 24 k-points, further k-points of its own for the field's response): 4.5 min on 32 vCPUs (AMD EPYC).", "Together these used 13 vCPU-hours."]}}